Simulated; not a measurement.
{"formula": "BiAsO4", "space_group": "Cmcm", "property": "elastic stiffness", "method": {"name": "r²SCAN, from the stresses under small strains with the atoms relaxed, at 0 K", "program": "dft", "known_error": "In our tests of r²SCAN on semiconductors and insulators without moments, the bulk modulus was typically 6% from the measured one (167 crystals), and the shear modulus 4%, mostly too high (57)."}, "notes": ["The values leave out spin–orbit coupling.", "The remaining notes are on the crystal's structure and ground state.", "With spin–orbit coupling a gap in r²SCAN is usually too narrow, so it needn't be nearer the real one than the gap without."], "caution": "Some of these results are doubtful; see the notes after them.", "values": {"bulk_modulus_GPa": null, "shear_modulus_GPa": null, "young_modulus_GPa": null, "poisson_ratio": null, "elastically_stable": null, "elastic_constants_GPa": null, "density_g_per_cm3": 6.54}, "measured": ["Measured on BiAsO4 (phase not stated): density 7.14 g/cm³."], "structure": {"cell": {"a": 7.18, "b": 6.684, "c": 7.36}, "sites": [["Bi", "4c", 0, 0.115, 0.25], ["As", "4c", 0, 0.6516, 0.25], ["O", "8f", 0, 0.1791, 0.5762], ["O", "8g", 0.1874, 0.502, 0.25]], "relaxed_in": "r²SCAN", "starting_structure": "a calculated one from the Alexandria database"}, "ground_state": {"method": "r²SCAN", "program": "dft", "energy_above_hull_meV_per_atom": 12, "magnetic_order": "none"}, "notes_on_the_results": {"notes": ["A strain of about 1% moves atoms by up to 0.24 Å, too far for the stresses to be taken as linear in it, so there are no reliable elastic constants. The crystal is very soft along that motion, or unstable. Atoms of the site O2, counting that element's sites in the structure's order, move furthest, one of them roughly along [210], under the strain ε₃ = −1%, ε₆ = +1.5% (x along a and y in the plane of a and b).", "A linear fit to the stresses all the same gives, in GPa, C₁₁ = 204, C₁₂ = 19.0, C₁₃ = 31.9, C₂₂ = 92.4, C₂₃ = −1.9, C₃₃ = 104, C₄₄ = 32.8, C₅₅ = 7.2, C₆₆ = 19.7 (atoms relaxed under strains of about 1%, x along a and y in the plane of a and b). Hill's mean of those gives a bulk modulus of 50.4 GPa and a shear modulus of 27.3 GPa. These numbers may be far off, and don't count as results.", "The remaining notes are on the crystal's structure and ground state.", "The crystal lies 12 meV per atom above another structure of this formula, a measured one (COD 9011234) in space group P2_1/c.", "Without spin–orbit coupling, a wide gap in r²SCAN of an oxide of Bi is typically within about 10% of the measured edge of absorption."]}, "run_times": {"this_property": ["r²SCAN relaxation in a fixed cell for the elastic constants, 6 runs (12 atoms, 108 k-points): from 5 s (5 steps) to 27 s (6 steps) on 16 vCPUs, summing to 81 s."]}}